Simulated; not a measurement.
{"formula": "Zn3Sb4O6F6", "space_group": "I-43m", "property": "relaxed structure and formation energy", "method": {"name": "r²SCAN", "program": "dft", "known_error": "On oxides and halides in our tests, it missed measured formation enthalpies by 0.07 eV per atom and volumes by 1% on average. Its competing phases and elements may have used any of our builds. Put on one zero, their energies agreed within 0.13 meV per atom in nine of ten, but about one magnetic run in fifty ended in another state."}, "notes": ["A learned potential took the relaxation's first steps, and DFT finished it. No distortion of lower symmetry was looked for, except any that an order of spins or orbitals brings, so the crystal may be unstable against one.", "The values with spin–orbit coupling rest on a further run, with no atom moved. All the others leave it out.", "The hull is built from a list of measured and predicted phases of these elements, in the same method. Most of those were relaxed by a learned potential and then loosely by DFT, which in a few left the potential's cell as it was.", "The formation energy is relative to hcp Zn, rhombohedral Sb, O₂ molecules and F₂ molecules.", "Our list of phases has no other structure of this formula, so none was compared.", "The gap in r²SCAN is typically 20 to 30% too narrow, by our tests."], "values": {"formation_energy_eV_per_atom": -1.979, "energy_above_hull_meV_per_atom": 0, "cohesive_energy_eV_per_atom": 3.92, "band_gap_eV": 3.53, "gap_is_direct": false, "least_direct_gap_eV": 3.55, "density_g_per_cm3": 5.45, "volume_Å3_per_atom": 14.33, "magnetic_order": "none", "formation_energy_with_spin_orbit_eV_per_atom": -1.971, "band_gap_with_spin_orbit_eV": 3.5, "least_direct_gap_with_spin_orbit_eV": 3.51, "dimensions_of_bonding": 3, "is_polar": false, "nearest_neighbours_Å": {"Sb–O": 1.99, "Zn–F": 2.04}, "neighbours": {"Zn": "4 F at 2.04 Å and 2 O at 2.04 Å [ZnF₄O₂ octahedron]", "Sb": "3 O at 1.99 Å [SbO₃ trigonal pyramid]", "O": "2 Sb at 1.99 Å and 1 Zn at 2.04 Å", "F": "2 Zn at 2.04 Å (180° apart)"}, "shortest_distances_of_other_pairs_Å": {"Zn–Sb": 3.34, "Sb–Sb": 3.71}, "lowest_mixture_of_other_formulas": [{"formula": "Sb2O3", "space_group": "Fd-3m", "share_of_atoms": 0.526, "formation_energy_eV_per_atom": -1.406, "structure_is_from": "the Materials Project"}, {"formula": "ZnF2", "space_group": "P4_2/mnm", "share_of_atoms": 0.474, "formation_energy_eV_per_atom": -2.591, "structure_is_from": "the Materials Project"}], "energy_above_that_mixture_meV_per_atom": -12}, "measured": ["Measured at 293 K: a = 8.129 Å (Ali et al., Journal of Solid State Chemistry, 2017; COD 1560299). The relaxed volume is 1.4% larger. In the measured cell, the relaxed fractional coordinates put every atom within 0.01 Å of its measured place.", "Measured: volume 14.14 Å³/atom (293 K, diffraction)."], "structure": {"cell": {"a": 8.167}, "sites": [["Zn", "6b", 0, 0.5, 0.5], ["Sb", "8c", 0.1608, 0.1608, 0.1608], ["O", "12e", 0.2498, 0, 0], ["F", "12d", 0.25, 0.5, 0]], "relaxed_in": "r²SCAN", "before_relaxation": {"source": "a measured one from the Crystallography Open Database", "space_group": "I-43m", "cell": {"a": 8.129}, "sites": [["Zn", "6b", 0, 0.5, 0.5], ["Sb", "8c", 0.1604, 0.1604, 0.1604], ["O", "12e", 0.2504, 0, 0], ["F", "12d", 0.25, 0.5, 0]]}}, "notes_on_the_results": {"notes": ["Through its 2 O and 4 F, Zn shares corners with 4 Zn (Zn–F–Zn 180°) and 4 Sb. Through its 3 O, Sb shares corners with 3 Zn and 3 Sb (Sb–O–Sb 137°).", "The relaxed crystal is itself among the listed phases, and the Materials Project or the COD lists a sample in its space group.", "No moments survive from a start with parallel spins.", "The band gap is indirect, from Γ to H. The least direct gap lies at H."]}, "run_times": {"relaxation_and_ground_state": ["r²SCAN single point, 3 runs (19 atoms): from 7 s (3×3×3 k-mesh) to 16 s (32 k-points, spin-polarised) on 4 vCPUs (AMD EPYC), summing to 37 s.", "r²SCAN relaxation (19 atoms, 32 k-points, 5 steps): 15 s on 4 vCPUs (AMD EPYC).", "r²SCAN single point with band energies, 2 runs (19 atoms, 32 k-points): 9 s (bands at 4 k-points) and 13 s (bands at 19 k-points) on 4 vCPUs (AMD EPYC).", "r²SCAN+SOC single point with band energies (19 atoms, 3×3×3 k-mesh, bands at 7 k-points): 17 s on 16 vCPUs (AMD EPYC).", "Together these used 9.5 vCPU-minutes."]}}